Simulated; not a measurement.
{"formula": "BaMo3O10", "space_group": "P2_1/c", "property": "surface energy and band edges", "of": {"face": "(1 0 -1)", "termination": "2 O, with O at 1.46 Å, Mo at 1.62 Å, MoO at 1.75 Å, O at 1.92 Å, half a plane of O at 2.14 Å, Ba at 2.87 Å, O at 3.02 Å, Mo at 3.37 Å, 2 O at 3.47 Å, O at 3.71 Å, 2 O at 3.83 Å, O at 3.95 Å and Mo at 4.29 Å beneath it as cut", "pattern": "1 of 2 that end so"}, "method": {"name": "r²SCAN on a slab, with HSE06 for the band edges that are marked so", "program": "dft", "known_error": "In our tests on ten faces, ionisation energies were on average 0.4 eV off in HSE06 and 0.8 in r²SCAN, and up to 1.1 and 1.7 too low (MgO), and seven faces' affinities 0.3 and 0.4 eV off on average, and up to 0.9 and 1.2; the surface energy is untested."}, "notes": ["The band edges are the crystal's own, and leave out the face's states in the gap.", "The cut isn't flat, but goes round some atoms.", "The cut breaks 12.5 Ba–O (2.73 to 2.98 Å) and 1.8 Mo–O (2.44 Å) bonds per nm², for the two new faces together.", "The slab is bare and stoichiometric. A learned potential (PET-OMat) chose its cut and starting positions, from which r²SCAN relaxed it, with its middle held. A reconstruction may have been missed.", "The remaining notes are on the crystal's structure and ground state.", "The gap in r²SCAN is typically 20 to 30% too narrow, by our tests."], "values": {"surface_energy_J_per_m2": 0.35, "ionisation_energy_eV": 8.72, "electron_affinity_eV": 5.96, "ionisation_energy_hse06_eV": 9.5, "electron_affinity_hse06_eV": 5.74, "gap_at_face_eV": 2.34, "filled_surface_states_above_valence_top_eV": 0.41, "tensile_surface_stress_averaged_over_directions_N_per_m": 0.3, "outer_atoms_move_out_from_slab_middle_A": {"O": {"least": -0.32, "greatest": -0.08}}}, "structure": {"cell": {"a": 7.063, "b": 7.571, "c": 15.136, "beta": 106.34}, "sites": [["Ba", "4e", 0.1779, 0.1276, 0.3165], ["Mo", "4e", 0.2817, 0.1371, 0.6002], ["Mo", "4e", 0.3296, 0.6474, 0.6348], ["Mo", "4e", 0.3479, 0.6276, 0.4148], ["O", "4e", 0.1068, 0.1468, 0.6607], ["O", "4e", 0.111, 0.6113, 0.6617], ["O", "4e", 0.1464, 0.1297, 0.4877], ["O", "4e", 0.189, 0.6153, 0.3066], ["O", "4e", 0.1961, 0.636, 0.4909], ["O", "4e", 0.3439, 0.6127, 0.1195], ["O", "4e", 0.3663, 0.1205, 0.1149], ["O", "4e", 0.4318, 0.1128, 0.929], ["O", "4e", 0.4332, 0.6394, 0.9157], ["O", "4e", 0.4953, 0.135, 0.7577]], "relaxed_in": "r²SCAN", "starting_structure": "a calculated one from the Materials Project", "slab": {"atoms": 168, "thickness_A": 20.8, "surface_cell": {"a": 7.57, "b": 14.79, "gamma": 90.0}}}, "ground_state": {"method": "r²SCAN", "program": "dft", "energy_above_hull_meV_per_atom": 6, "magnetic_order": "none"}, "notes_on_the_results": {"notes": ["Another cut of this face gives 0.35 J/m².", "The remaining notes are on the crystal's structure and ground state.", "The crystal's relaxation began in space group P2_1 with 56 atoms in the primitive cell, and ended within 0.03 Å of the higher symmetry of space group P2_1/c."]}, "run_times": {"this_property": ["The learned potential PET-OMat, first guess at the structure, which DFT may not use (56 atoms): 24 s on 4 vCPUs (AMD EPYC).", "The learned potential PET-OMat, screening and relaxations of candidate slabs, 4 runs: from 6.0 min (at most 128 atoms, 1 face) to 15 min (at most 200 atoms, 4 faces) on 16 vCPUs, summing to 41 min.", "r²SCAN relaxation in a fixed cell, 9 runs (cell with vacuum): from 45 s (56 atoms, 9 k-points, 9 steps) to 5.2 min (168 atoms, 6 k-points, 8 steps) on 16 vCPUs (AMD EPYC), summing to 26 min.", "r²SCAN single point, 15 runs: from 18 s (56 atoms, 18 k-points) to 2.5 min (168 atoms, 6 k-points, cell with vacuum) on 16 vCPUs (AMD EPYC), summing to 14 min.", "r²SCAN single point (56 atoms, 4 k-points, cell with vacuum): 37 s on 4 vCPUs (AMD EPYC).", "r²SCAN single point with band energies, 6 runs: from 15 s (56 atoms, 12 k-points, bands at 1 k-point) to 6.4 min (168 atoms, 6 k-points, bands at 14 k-points, cell with vacuum) on 16 vCPUs (AMD EPYC), summing to 19 min.", "HSE06 single point with band energies (56 atoms, 18 k-points, bands at 2 k-points): 83 s on 32 vCPUs (AMD EPYC).", "HSE06 single point, 3 runs (112 atoms, 2 k-points, cell with vacuum): 19 to 72 min each on 32 vCPUs, summing to 2.6 h.", "HSE06 single point (56 atoms, 4 k-points, cell with vacuum): 18 min on 16 vCPUs (AMD EPYC).", "Together these used 116 vCPU-hours.", "These runs were for 5 cuts of its faces together."]}}